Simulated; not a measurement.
{"material": "amorphous Ge₃₄As₂₀Se₄₆", "family": "infrared chalcogenide glasses", "design": {"base": "Se", "second": "As", "second_percent": 20, "third": "Ge", "third_percent": 34, "fourth": null, "fourth_percent": 0}, "nominal_atomic_percent": {"As": 20.0, "Ge": 34.0, "Se": 46.0}, "method": "One cell of this glass, which learned potentials quenched from the melt and DFT then relaxed. One cell's values scatter about the glass's. The melts were cooled under a load, which was chosen to bring six trial glasses near their measured densities. So fast a quench leaves more disorder than a real glass has, and the composition may really crystallise or unmix. VASP then calculated the cells in r²SCAN+rVV10 at one k-point, without spin. A cell counts as relaxed if no force is over 0.15 eV/Å. A learned potential proposes how the ions follow a strain or a field, and directions in which it slides are pinned. That can leave one cell's modulus a fifth too high. The moduli are Voigt's averages, an upper bound. Neighbours are counted within 0.4 Å of the sum of their covalent radii but not across four-membered rings, and their means are over the atoms. The mean bond length averages each kind of bond's median. The formation energy is from the elements' crystals and molecules, whose runs had their own cutoff and k-meshes, with no correction. The electrons' responses are plain r²SCAN's. The spectrum is of independent electrons on a finer mesh, with the empty bands raised by HSE06's shift. Tauc's line is fitted where α is 100,000 to 400,000 per cm. The index is at 1550 nm, from that spectrum alone. The index leaves out the defects' absorption, below the Tauc gap or under 0.25 eV in r²SCAN. A nearly gapless cell's index can be a fifth from the others'.", "check_against_measurements": {"summary": "Against measurements on chalcogenide films and glasses, this method's mean error, and its root-mean-square error in a change, were: density 3% low and 4% (32 cases, and 1 with no value); Young's modulus 14% low and 20% (32 cases); index 7% high and 11% (18 cases); dielectric constant κ 4% high and 24% (8 cases, and 2 with no value); Tauc gap 22% low and 29% (27 cases). Over amorphous materials of all sorts, they were 1% high and 2% for 50 bond lengths, and 1% high and 13% for 53 coordination numbers. Between like materials the Tauc gap did no better than predicting no change. There were too few cases to judge dielectric constant κ. No formation energy or thermal conductivity was compared.", "properties": {"density": {"bar": "met", "least_change_taken_as_resolved": "10%"}, "Young's modulus": {"bar": "missed, with an error in a change of 20%, against a bar of 13% and 44% for predicting no change", "least_change_taken_as_resolved": "22%"}, "refractive index": {"bar": "missed, with an error in a change of 11%, against a bar of 3.5% and 22% for predicting no change", "least_change_taken_as_resolved": "13%"}, "mean bond length": {"bar": "missed, with an error in a change of 2.7% among films, against a bar of 2% and 22% for predicting no change", "least_change_taken_as_resolved": "4%"}, "mean coordination number": {"bar": "missed, with an error in a change of 13% (15% among films), against a bar of 10% and 69% for predicting no change", "least_change_taken_as_resolved": "17%"}}, "failed": {"Tauc gap, between like materials": "an error in a change of 29%, against a bar of 9% and 24% for predicting no change"}}, "atoms_in_the_cell": {"As": 20, "Ge": 34, "Se": 46}, "density_g_per_cm3": 4.598, "youngs_modulus_gpa": 26.337, "mean_coordination": 2.88, "mean_bond_length_angstrom": 2.444, "formation_energy_ev_per_atom": -0.093, "bulk_modulus_gpa": 19.215, "shear_modulus_gpa": 10.356, "failures": [], "structure_from_the_learned_potential": {"cubic_cell_side_angstrom": 13.926, "positions_angstrom": {"As": [[11.959, 7.192, 0.319], [7.668, 7.474, 10.24], [3.596, 13.835, 6.931], [12.869, 3.894, 3.265], [9.938, 4.665, 9.257], [7.457, 5.148, 9.474], [1.742, 0.701, 13.18], [12.555, 12.853, 12.228], [6.099, 3.825, 0.962], [0.187, 1.862, 0.73], [7.519, 5.445, 13.646], [9.637, 12.176, 1.189], [10.489, 13.705, 13.36], [0.638, 12.368, 13.624], [1.21, 3.198, 2.474], [9.387, 10.537, 13.3], [13.646, 12.575, 1.99], [3.68, 1.128, 0.799], [13.389, 9.011, 13.42], [0.102, 7.734, 11.424]], "Ge": [[11.488, 13.47, 7.215], [3.273, 0.021, 4.279], [7.096, 13.815, 5.17], [5.995, 0.137, 7.325], [8.936, 7.685, 4.12], [11.02, 8.648, 2.059], [9.337, 11.054, 5.572], [3.881, 3.48, 13.73], [1.697, 8.344, 5.737], [2.17, 1.818, 7.51], [5.311, 6.459, 3.795], [6.241, 9.755, 6.658], [11.608, 11.109, 2.206], [6.421, 7.35, 12.38], [3.849, 12.373, 8.975], [7.46, 1.911, 0.276], [5.908, 0.371, 11.366], [13.478, 10.052, 9.684], [0.68, 11.136, 7.265], [11.706, 10.566, 12.497], [13.179, 3.727, 13.452], [0.868, 1.105, 3.856], [6.432, 3.338, 3.52], [4.102, 9.773, 11.757], [4.877, 6.571, 7.669], [0.313, 3.319, 10.202], [7.161, 4.03, 11.654], [0.546, 5.72, 12.831], [3.408, 7.691, 0.347], [9.067, 1.946, 7.47], [1.721, 5.294, 7.447], [1.266, 11.186, 3.353], [11.224, 1.421, 1.485], [11.615, 7.519, 10.762]], "Se": [[13.562, 4.62, 8.367], [8.605, 8.866, 2.101], [5.584, 0.782, 3.538], [0.358, 2.103, 6.046], [6.295, 9.635, 12.982], [4.999, 2.87, 11.502], [6.234, 12.101, 8.643], [2.737, 9.883, 13.861], [3.548, 11.845, 3.138], [5.799, 0.048, 13.887], [1.35, 1.274, 9.667], [3.517, 3.738, 7.583], [4.592, 8.018, 5.486], [11.265, 7.296, 4.033], [3.747, 12.859, 11.296], [11.397, 3.98, 1.165], [10.797, 6.817, 8.654], [4.076, 6.9, 12.078], [9.159, 1.023, 5.266], [1.614, 6.259, 0.978], [9.535, 11.955, 7.696], [8.963, 12.368, 11.82], [8.653, 2.208, 12.155], [10.539, 1.011, 9.038], [7.573, 5.763, 4.348], [5.843, 8.547, 8.968], [4.199, 4.426, 3.915], [10.268, 6.759, 12.553], [7.374, 11.632, 4.304], [2.691, 10.379, 8.419], [0.664, 12.459, 5.335], [1.108, 6.003, 5.281], [11.453, 11.363, 4.591], [8.674, 8.799, 6.257], [13.29, 9.164, 7.304], [9.769, 4.136, 6.928], [11.018, 9.815, 10.271], [8.777, 1.523, 2.166], [0.868, 8.895, 3.371], [1.987, 4.423, 11.439], [12.241, 2.889, 11.451], [5.331, 7.794, 1.821], [2.648, 7.11, 8.598], [6.788, 2.157, 8.222], [11.997, 1.719, 3.843], [13.381, 12.45, 8.858]]}}, "structure_relaxed_by_dft": {"cubic_cell_side_angstrom": 14.002, "positions_angstrom": {"As": [[12.05, 7.212, 0.361], [7.733, 7.423, 10.34], [3.47, 13.801, 6.643], [13.018, 3.954, 3.111], [9.975, 4.633, 9.334], [7.486, 5.122, 9.533], [1.874, 0.544, 13.216], [12.712, 12.864, 12.386], [6.092, 3.85, 0.937], [0.262, 1.763, 0.632], [7.554, 5.437, 13.707], [9.728, 12.323, 1.211], [10.625, 13.809, 13.426], [0.687, 12.335, 13.832], [1.297, 3.147, 2.363], [9.445, 10.63, 13.442], [13.714, 12.699, 2.083], [3.739, 1.093, 0.816], [13.5, 9.015, 13.494], [0.105, 7.777, 11.457]], "Ge": [[11.384, 13.519, 7.302], [3.352, 0.238, 4.198], [7.073, 13.846, 5.238], [5.799, 0.076, 7.314], [8.952, 7.684, 4.067], [11.08, 8.748, 2.069], [9.351, 11.102, 5.561], [3.861, 3.457, 13.758], [1.672, 8.465, 5.865], [2.255, 1.803, 7.344], [5.373, 6.491, 3.841], [6.32, 9.819, 6.72], [11.672, 11.215, 2.264], [6.445, 7.358, 12.477], [3.514, 12.839, 9.35], [7.517, 1.954, 0.283], [6.049, 0.101, 11.589], [13.669, 10.143, 9.767], [0.606, 11.329, 7.344], [11.779, 10.588, 12.605], [13.376, 3.645, 13.374], [0.951, 1.106, 3.821], [6.448, 3.383, 3.53], [4.168, 9.933, 11.831], [4.959, 6.622, 7.69], [0.376, 3.29, 10.112], [7.152, 4.012, 11.715], [0.594, 5.698, 12.797], [3.437, 7.635, 0.312], [8.967, 1.9, 7.535], [1.774, 5.353, 7.447], [1.266, 11.352, 3.472], [11.271, 1.442, 1.482], [11.689, 7.567, 10.829]], "Se": [[13.675, 4.693, 8.36], [8.636, 8.839, 2.041], [5.655, 0.814, 3.503], [0.38, 2.173, 5.978], [6.427, 9.682, 12.946], [5.048, 2.774, 11.595], [5.932, 12.26, 8.818], [2.89, 9.879, 0.018], [3.531, 12.014, 3.193], [5.94, 0.036, 0.134], [1.572, 1.293, 9.592], [3.561, 3.774, 7.539], [4.715, 8.12, 5.529], [11.289, 7.378, 4.067], [3.998, 12.562, 11.842], [11.598, 3.971, 1.015], [10.795, 6.816, 8.752], [4.152, 6.745, 12.189], [9.138, 0.993, 5.333], [1.605, 6.241, 0.913], [9.435, 11.958, 7.711], [9.052, 12.435, 11.912], [8.72, 2.254, 12.228], [10.384, 0.944, 9.152], [7.633, 5.751, 4.435], [5.958, 8.561, 9.042], [4.202, 4.474, 3.9], [10.34, 6.878, 12.668], [7.421, 11.698, 4.261], [2.513, 10.656, 8.633], [0.589, 12.669, 5.401], [1.116, 6.132, 5.308], [11.503, 11.434, 4.672], [8.692, 8.821, 6.199], [13.377, 9.268, 7.374], [9.818, 4.063, 7.01], [11.123, 9.877, 10.362], [8.902, 1.784, 2.166], [0.8, 9.067, 3.498], [2.035, 4.413, 11.384], [12.374, 2.864, 11.373], [5.27, 7.87, 1.908], [2.721, 7.155, 8.626], [6.654, 2.16, 8.127], [11.973, 1.909, 3.815], [13.282, 12.585, 8.909]]}}, "run_times": ["melt and quench on a learned NEP in LAMMPS, and an anneal on PET-MAD-S 1.6, 6 runs (100 atoms): 1,429 to 3,003 s each on 4 vCPUs (AMD EPYC).", "r²SCAN+rVV10 relaxation in VASP, 6 runs (100 atoms): 428 to 1,468 s each on 16 vCPUs (AMD EPYC, Intel Xeon).", "r²SCAN response to a field in VASP, 4 runs (100 atoms): 1,481 to 2,895 s each on 16 vCPUs (AMD EPYC, Intel Xeon).", "r²SCAN+rVV10 force constants in VASP, 4 runs (100 atoms): 686 to 835 s each on 16 vCPUs (AMD EPYC, Intel Xeon).", "r²SCAN+rVV10 elastic constants in VASP, 6 runs (100 atoms): 632 to 1,692 s each on 16 vCPUs (AMD EPYC, Intel Xeon).", "HSE06 levels in VASP, 4 runs (100 atoms): 147 to 318 s each on 16 vCPUs (AMD EPYC).", "r²SCAN optical spectrum in VASP, 4 runs (100 atoms): 498 to 834 s each on 16 vCPUs (AMD EPYC, Intel Xeon)."]}